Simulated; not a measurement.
{"formula": "PuAs", "space_group": "Fm-3m", "property": "plasma frequency and Fermi velocity", "method": {"name": "r²SCAN+rVV10", "program": "The DFT code and BoltzTraP2 26.3.1", "known_error": "In our tests on 28 metals, its plasma frequencies missed the measured ones by 13% in the median and were mostly too high, most of all in the magnets Fe and FeSn, at 1.7 and 2.6 times the measured."}, "notes": ["BoltzTraP2 interpolated the bands from 625 irreducible k-points. The sums over the Fermi surface are at 300 K, without spin–orbit coupling. The plasma frequency is Drude's, unscreened. All electrons are taken to have one mean free path λ, which isn't calculated. Correlations that make electrons heavier are left out.", "In reality an actinide's 5f bands are much changed by spin–orbit coupling and by correlation, which are left out, so these figures are only a rough guide wherever those bands reach the Fermi level.", "These are the figures of the magnetic order that is given, and can change much with that order.", "The remaining notes are on the crystal's structure and ground state.", "A partly filled 5f shell has several states in r²SCAN, and a calculation can end in one that is up to 0.1 eV per atom above the lowest, with another gap and another ranking of the magnetic orders. In our tests, r²SCAN's volumes for metals with moments on plutonium ran from 6% too small to 10% too large.", "The ground state's moments on plutonium are the spins alone, without the orbital moments that spin–orbit coupling brings. The real moments on plutonium, and their order, may be quite different, and in many such metals they vanish.", "DFT can miss strong correlation in the 5f bands of plutonium, so the real states at the Fermi level may be quite different.", "r²SCAN+rVV10 can give a metal moments that are too large, or that the real one lacks, and can choose the wrong order."], "caution": "The crystal's structure or ground state is in some doubt; see the notes after the results.", "structure": {"cell": {"a": 5.924}, "sites": [["Pu", "4a", 0, 0, 0], ["As", "4b", 0.5, 0.5, 0.5]], "relaxed_in": "r²SCAN+rVV10", "starting_structure": "a calculated one from the Materials Project"}, "values": {"plasma_frequency_eV": 1.68, "rms_fermi_velocity_1e5_m_per_s": 3.9, "resistivity_times_mean_free_path_1e-16_ohm_m2": 73.2}, "ground_state": {"method": "r²SCAN+rVV10", "program": "dft", "energy_above_hull_meV_per_atom": 0, "magnetic_order": "antiferromagnetic"}, "notes_on_the_results": {"notes": ["The remaining notes are on the crystal's structure and ground state.", "In its magnetic order, a distortion strains the crystal by up to 0.2%, which is averaged out in the structure that is given."]}, "run_times": {"this_property": ["r²SCAN+rVV10 single point with band energies, 7 runs (8 atoms, 1,024 k-points, spin-polarised): from 39 s (bands at 46 k-points) to 84 s (bands at 625 k-points) on 16 vCPUs (AMD EPYC), summing to 6.7 min.", "BoltzTraP2, band interpolation and Boltzmann transport, 4 runs (8 atoms, 16 bands): from 4 s (46 irreducible k-points) to 7 s (625 irreducible k-points) on 4 vCPUs (AMD EPYC), summing to 20 s.", "Together these used 1.8 vCPU-hours."]}}